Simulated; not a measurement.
{"formula": "Hf2MnSi2", "space_group": "P4/mbm", "property": "electric field gradients and quadrupole couplings", "method": {"name": "r²SCAN", "program": "dft", "known_error": "In our tests on 74 crystals, none a known magnet or with a U, 83 quadrupole couplings lay typically 10% from the measured ones, but small ones can be far off, and in four salts with nearly degenerate d orbitals Fe's Mössbauer splittings were mostly 1.6 to 3 times too large."}, "notes": ["The gradients are for atoms at rest. Vzz is the tensor's principal value of largest size. A coupling is the size of eQVzz/h, for the isotope's tabulated quadrupole moment Q (Stone, IAEA, INDC(NDS)-0833, 2021).", "Spin–orbit coupling is left out, which can move the gradients at and beside Hf. In our tests it moved some heavy elements' by next to nothing, and Bi's in Bi₂Se₃ by over half.", "The gradients are those of the magnetic state, whose order, uneven filling of the orbitals or slight distortion can give a site a gradient or an asymmetry that the structure's symmetry forbids. Where it makes a site's atoms differ, the largest is given. An NQR line leaves out the hyperfine field of that order, which would split it.", "The remaining notes are on the crystal's structure and ground state.", "r²SCAN can give a metal moments that are too large, or that the real one lacks, and can choose the wrong order."], "caution": "Some of these results are doubtful; see the notes after them.", "structure": {"cell": {"a": 6.491, "c": 3.879}, "sites": [["Hf", "4g", 0.1741, 0.6741, 0], ["Mn", "2b", 0, 0, 0.5], ["Si", "4h", 0.3706, 0.8706, 0.5]], "relaxed_in": "r²SCAN", "starting_structure": "a calculated one from the Alexandria database"}, "values": {"sites": {"Hf": {"Vzz_1e21_V_per_m2": 6.46, "asymmetry": 0.88, "isotope": "177Hf", "quadrupole_coupling_size_MHz": 526, "highest_NQR_line_MHz": 103}, "Mn": {"Vzz_1e21_V_per_m2": -0.64, "asymmetry": 0.0, "Vzz_axis": "along c", "isotope": "55Mn", "quadrupole_coupling_size_MHz": 5.11, "highest_NQR_line_MHz": 1.53}, "Si": {"Vzz_1e21_V_per_m2": -1.95, "asymmetry": 0.69}}}, "ground_state": {"method": "r²SCAN", "program": "dft", "energy_above_hull_meV_per_atom": 53, "magnetic_order": "ferromagnetic"}, "notes_on_the_results": {"notes": ["By Löwdin's projections, Mn's d orbitals hold 5.69 electrons, and dxy + dx²−y² − (dxz + dyz)/2 − dz² is −0.01, with z along the axis of Vzz. These counts move charge from anions to cations, so they compare only between sites with like neighbours, and to about 0.03 electron. A positive imbalance makes Vzz more positive, but uneven p orbitals, which aren't counted, often outweigh it.", "At Hf and Si, a coarser mesh of k-points may change the gradient by up to a quarter, or by 0.04 × 10²¹ V/m² where it is small.", "Where the asymmetry is near 1, Vzz's sign and axis say little.", "The remaining notes are on the crystal's structure and ground state.", "Another structure of this formula, one from OQMD in space group C2/m, lies 12 meV per atom below the crystal."]}, "run_times": {"this_property": ["r²SCAN single point with electric field gradients, 2 runs (10 atoms, spin-polarised): 19 s (1,078 k-points) and 34 s (2,430 k-points) on 16 vCPUs (AMD EPYC).", "r²SCAN single point (10 atoms, 512 k-points, spin-polarised): 2.2 min on 4 vCPUs (Intel Xeon).", "Together these used 23 vCPU-minutes."]}}